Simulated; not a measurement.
{"formula": "Ba5Ag", "space_group": "C2/m", "property": "a calculation that gave no result", "of": {"calculation": "the spins' linear response", "settings": {"transition": "Néel", "functional": "r2SCAN"}}, "method": {"name": "the spins' linear response, for the crystal as relaxed in r²SCAN", "program": "dft"}, "caution": "The crystal's structure or ground state is in some doubt; see the notes after the results.", "structure": {"cell": {"a": 15.197, "b": 4.324, "c": 11.03, "beta": 113.65}, "sites": [["Ba", "2a", 0, 0, 0], ["Ba", "4i", 0.3282, 0, 0.2237], ["Ba", "4i", 0.3811, 0, 0.6179], ["Ag", "2c", 0, 0, 0.5]], "relaxed_in": "r²SCAN", "starting_structure": "a calculated one from the Alexandria database"}, "ground_state": {"method": "r²SCAN", "program": "dft", "energy_above_hull_meV_per_atom": 16, "magnetic_order": "antiferromagnetic"}, "notes_on_the_results": {"notes": ["The calculation in r²SCAN gave no ordering temperature. The response couldn't be completed, as happens where a moment dies on the finer mesh or the state is unstable, so there are no values.", "The remaining notes are on the crystal's structure and ground state.", "Only some starts reach its moments, and DFT often gives such a metal moments that the real one lacks, so this one's may not be real."]}, "run_times": {"this_calculation": ["r²SCAN single point (6 atoms, 54 k-points, spin-polarised, light settings): 60 s on 4 vCPUs (Intel Xeon).", "r²SCAN single point with exchange couplings, stopped by an error (6 atoms, 288 k-points, spin-polarised): 7.2 min on 16 vCPUs (AMD EPYC).", "Together these used 2.0 vCPU-hours."]}}